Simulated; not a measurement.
{"formula": "Ca3Al2O6", "space_group": "I4/mmm", "property": "band gap", "method": {"name": "HSE06, without phonons or spin–orbit coupling, but for the values that name the coupling", "program": "dft"}, "notes": ["Coordinates of k are in the reciprocal axes of the conventional cell."], "structure": {"cell": {"a": 3.655, "c": 18.892}, "sites": [["Ca", "2a", 0, 0, 0], ["Ca", "4e", 0, 0, 0.1829], ["Al", "4e", 0, 0, 0.3975], ["O", "4e", 0, 0, 0.3031], ["O", "8g", 0, 0.5, 0.0832]], "relaxed_in": "r²SCAN", "starting_structure": "a calculated one from the Open Quantum Materials Database"}, "values": {"band_gap_eV": 4.21, "gap_type": "indirect", "valence_top_at": "zone-boundary point k = (0.5, 0.5, 0)", "conduction_bottom_at": "Γ", "least_direct_gap_eV": 4.39, "least_direct_gap_at": "zone-boundary point k = (0.5, 0.5, 0)", "band_gap_with_spin_orbit_eV": 4.21}, "ground_state": {"method": "r²SCAN", "program": "dft", "energy_above_hull_meV_per_atom": 41, "band_gap_eV": 3.21, "magnetic_order": "none"}, "notes_on_the_results": {"notes": ["Spin–orbit coupling doesn't change the gap in r²SCAN on this structure, and so is taken not to change HSE06's."], "on_the_method": {"known_error": "In our tests on crystals other than halides to which it gave 4 to 6 eV, HSE06 missed 14 measured band gaps by 0.4 eV on average, nearly always too narrow, and 28 edges of absorption by as much, either way."}}, "run_times": {"this_property": ["HSE06 single point with band energies (11 atoms, 49 k-points, bands at 1 k-point): 16 s on 16 vCPUs (Intel Xeon).", "r²SCAN+SOC single point with band energies (11 atoms, 100 k-points, with a search for the band edges): 35 s on 16 vCPUs (Intel Xeon).", "Together these used 14 vCPU-minutes.", "Of these, the runs added for a study of the band edges with spin–orbit coupling used 9.3 vCPU-minutes."]}}